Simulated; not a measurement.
{"defect": "a vacancy of O", "passivant": "N", "place": "0.3 Å into the amorphous HfO₂ from interface 1, amorphous HfO₂ under amorphous SiO₂", "stack": "amorphous HfO₂ on amorphous SiO₂ (model 2)", "series": ["the passivants of one O vacancy (at O211, a vacancy of O) in a stack of amorphous HfO₂ on amorphous SiO₂ (model 2), by the passivant"], "model": "The clean cell has 225 atoms and is 11.0 × 11.0 Å in the plane. It repeats 12 Å of amorphous HfO₂ and 13 Å of amorphous SiO₂, with no vacuum. The periodic stack has 12 Å of amorphous HfO₂ and 13 Å of amorphous SiO₂, with two abrupt interfaces and no hydrogen. Both glasses were melted and quenched together, with walls to keep their cations from mixing, on the learned potential NEP89, and then annealed on the learned potential PET-MAD, while a restraint kept the layers from polarising along the normal. This one was chosen from 12 that r²SCAN relaxed, by their energies, gaps, built-in fields and odd coordinations. r²SCAN aged it by keeping whichever of 630 local disturbances lowered it, and relaxed its atoms and its period at a fixed area. It is one model of many possible local structures.", "method": "Plane-wave PAW DFT in our DFT code, with waves that fade out about a cutoff of 510 eV and end at 561, the one k-point (¼, ¼, ¼) and 0.01 eV of Gaussian smearing. The meta-GGA r²SCAN and the screened hybrid HSE06 each relaxed all the atoms, at a fixed lattice. The learned potential PET-MAD, which knows no charge, relaxed 42 starts of the bare defect and 48 with the passivant, and proposed their forms. Rough neutral single points, and then the relaxed states' orbitals, suggested which charges could be stable with the Fermi level between about -0.9 and 6.6 eV on HSE06's scale below. No charge past ±4 was tried, nor past ±2 in a cell that differs from the clean one only by an O atom or an added H. This case is an exception, as its search went on to +5. r²SCAN relaxed the likeliest forms, and any that were built by rule, with the charge +2, +1, 0 or −1 when bare and +5, +4, +3, +2, +1, 0, −1, −2 or −3 with the passivant. In each charge that the bare defect or the passivated one held, it also relaxed any new form among the lowest two that another learned potential found from those forms and 32 or more distortions. For the bare and the passivated defect that search had two rounds, whose starts and forms are counted together, repeats included. The second had more and other distortions, and handed up to twice as many forms to r²SCAN. HSE06 relaxed the lowest of them, and further starts. Each charge's lowest state was then solved again with a free spin and a search for lower electronic states. A charge counts only if it stays at the defect, and its periodic images are removed by this study's own solution of Komsa and Pasquarello's model for layered dielectrics. The single points are only of the charges that HSE06 holds. So small a cell can't show a shallow level. A layer's band edges are calculated apart, in the same functional on a k-mesh, and lined up by the potential at its inner atoms. They are the bulk material's, and lack a thin layer's confinement, though a monolayer's are those of the lone sheet. A crystal's have r²SCAN's shift from spin–orbit coupling, which nothing else has, and a glass's lie in the tails of its bands. No energy has vibrations or temperature.", "known_errors": "Against 10 measured activation energies of H₂'s reaction with dangling bonds and of the H's loss, with zero-point terms, HSE06 was 0.35 eV off on average (16% of their size). That missed our marks, but beat predicting no change between like cases. The others' mean misses were: HISS 0.36 eV (17%), r²SCAN 0.39 eV (18%). At the Si and Ge of a channel, its barriers counted from H₂ in the gas were on average 0.33 eV too low (21%), and its energies to free an H atom 0.48 eV too high (18%). Some of the measured barriers count from H₂ dissolved in the oxide, which could move that first error by 0.1 eV (6%) either way. Those are all in Si, SiGe, SiC or SiO₂, and no other material's, passivant's or step's energy was checked. r²SCAN's anharmonic X–H stretches were on average 2.6% from 12 measured ones, some of them on free surfaces. That failed our check, as it did no better between like cases than predicting no change. Against 10 measured levels of dangling bonds at Si and SiC under SiO₂, HSE06 was 0.58 eV off on average (28% of the gap). That failed our check, as it did no better between like cases than predicting no change. On Si its +1/0 levels were on average 0.31 eV too low (28%), and its 0/−1 levels 0.13 eV too high (12%). On SiC those of a C adatom over a second-layer C, which may not be the measured centre, were 2.01 eV too high (62%). Against 46 measured levels of main-group defects in bulk crystals, placed in the middle of such stacks' channels, HSE06 gave a value for 43, and was 0.13 eV off on average (7% of the gap). That missed our marks, but beat predicting no change between like cases. Against 24 measured levels of transition metals placed likewise, HSE06 was 0.18 eV off on average (13% of the gap). That passed our check. Against 9 measured levels in insulators, which are less surely assigned, HSE06 gave a value for 7, and was 0.54 eV off on average (8% of the insulator's calculated gap), mostly too low. That missed our marks, but beat predicting no change between like cases. Against 36 measured valence offsets at insulators, HSE06 was 0.73 eV off on average (36% of their size), mostly too low. That missed our marks, but beat predicting no change between like cases. HSE06's isotropic hyperfine couplings were a median of 22% from 9 measured ones. That missed our marks, but beat predicting no change between like cases. This stack's HSE06 barrier for holes from amorphous HfO₂ into amorphous SiO₂, as a mean over its interfaces, is 0.30 eV (30%) under the median of 2 laboratories' measurements. A 4×4 k-mesh moved r²SCAN's formation energies of seven defects by up to 0.03 eV (about 1%) in a stack on Si that is 12 Å wide, and a Si vacancy's by 0.18 eV (about 5%) in one of 11 Å. The search for forms had one round unless the method says two, and it can miss a lower one, above all in a glass. After one round, a harder search put some charge over 0.1 eV lower in r²SCAN in 18 of 70 random defects, by 0.55 eV on average (19% of those formation energies) and up to 1.3. After two, a third round did so in 8 of 50 others, by 0.47 eV on average (23% of those formation energies) and up to 1.0. A state with fewer than two unpaired electrons had our DFT code's light search for lower electronic states, and its standard one lowered none of 180 such states. In 139 defects, VASP's r²SCAN levels on the same structures differed by 0.02 eV on average (0.8% of the first layer's HSE06 gap). In 73 cases drawn at random, a wider search from another seed found a passivated form over 0.1 eV lower in r²SCAN for 21, by up to 3.44 eV (74% of its binding energy). In 69 cases, VASP's r²SCAN binding energy on the same structures differed by 0.03 eV on average (0.5%).", "notes": ["In HSE06's charge +5 the passivant has left the vacancy's neighbours, and bonds only to O169. The vacancy has itself moved or spread, so that charge's energies and levels include a rearrangement, which the bare defect's may lack. ", "In HSE06's charge +4 the passivant has left the vacancy's neighbours, and bonds only to O169. The vacancy has itself moved or spread, so that charge's energies and levels include a rearrangement, which the bare defect's may lack. ", "Bare: No vacancy was annealed. An ionic glass can close up around an ionised one, so charge +2 may reach lower forms, which would raise its levels. In two bulk cells of amorphous IGZO, anneals gained 0.5 to 0.9 eV, though much of that may have been the glass's own ageing.", "With the passivant: In r²SCAN charge +3 lies 0.57 eV lower, by its relaxation alone, once the defect has moved to a site nearby, which isn't counted here.", "With the passivant: In HSE06 these atoms have left their sites in the clean stack, by up to 2.1 Å: in charge +5 and +4, O168 and O185. The energies and levels of such a charge include that rearrangement.", "With the passivant: A level within about 1 eV of an edge of amorphous HfO₂ may be that of a carrier which the glass traps by itself, beside the defect.", "With the passivant: In charge +5 it lies 1.5 Å into the amorphous HfO₂ from interface 1, amorphous HfO₂ under amorphous SiO₂.", "With the passivant: In charge +4 it lies 1.4 Å into the amorphous HfO₂ from interface 1, amorphous HfO₂ under amorphous SiO₂."], "conventions": "Edges, levels and orbitals count from each functional's own valence edge of amorphous HfO₂, where that layer comes nearest to the bare defect. A built-in field makes that edge vary with depth, which moves any energy that changes the charge. A binding energy is what it takes to remove the passivant, and a reaction energy is negative where passivation gives energy off. An energy at an edge or at mid-gap has the Fermi level there in amorphous HfO₂, and each defect in its lowest held charge. Atoms keep their numbers in the clean stack, added ones follow those, and z runs across the layers. Each near atom is at its periodic image nearest the defect, so a bond may cross the cell's edge. An IAO charge is an atom's charge in our DFT code's intrinsic atomic orbitals.", "band_edges_eV": {"HSE06": {"amorphous HfO₂": {"valence": 0.0, "conduction": 5.55}, "amorphous SiO₂": {"valence": -0.91, "conduction": 6.56}}, "HISS": {"amorphous HfO₂": {"valence": 0.0, "conduction": 6.36}, "amorphous SiO₂": {"valence": -1.03, "conduction": 7.52}}, "TASK": {"amorphous HfO₂": {"valence": 0.0, "conduction": 5.32}, "amorphous SiO₂": {"valence": -0.97, "conduction": 7.53}}, "r²SCAN": {"amorphous HfO₂": {"valence": 0.0, "conduction": 4.44}, "amorphous SiO₂": {"valence": -0.83, "conduction": 5.53}}}, "binding_energy_eV": {"against a free N atom": {"with both in charge +2": {"HSE06": 1.92, "HISS": 1.81, "r²SCAN": 1.94}, "with both in charge +1": {"HSE06": 5.14, "HISS": 5.06, "r²SCAN": 5.04}, "with both in charge 0": {"HSE06": 5.44, "HISS": 5.56, "r²SCAN": 5.62}, "at the valence edge": {"HSE06": 5.37, "HISS": 6.16}, "at mid-gap": {"HSE06": 4.28, "HISS": 3.72, "r²SCAN": 5.15}, "at the conduction edge": {"HSE06": 8.5, "HISS": 8.71, "r²SCAN": 8.29}}}, "reaction_energy_at_mid-gap_eV": {"exchanging atoms with N₂ molecules": {"HSE06": 0.63, "HISS": 0.97, "r²SCAN": -0.36}, "from NH₃, giving off 3/2 H₂": {"HSE06": 1.74, "HISS": 2.19, "r²SCAN": 0.63}}, "effect on the gap of amorphous HfO₂": {"bare, it has a deep level in the gap; with the passivant, it has a deep level in the gap, but in charge +5 and +4 the passivant has left the vacancy, though the search didn't reach charge +7, which may be lower": ["HSE06", "HISS", "TASK", "r²SCAN"]}, "lowest_held_charges_as_the_Fermi_level_rises_through_that_gap": {"bare": {"HSE06": ["+2", "0"], "HISS": ["+2", "0"], "TASK": ["+2", "0"], "r²SCAN": ["+2", "0"]}, "passivated": {"HSE06": ["+5", "+4", "+1", "0", "−1"], "HISS": ["+5", "+4", "+1", "0", "−1"], "TASK": ["+5", "+4", "+1", "0", "−1"], "r²SCAN": ["+5", "+4", "+1", "0", "−1"]}}, "charge_transition_levels_eV": {"bare": {"+2/+1, which are never the lowest together in HSE06": {"HSE06": 4.38, "HISS": 4.92, "TASK": 4.33, "r²SCAN": 3.45}, "+2/0": {"HSE06": 3.5, "HISS": 4.1, "TASK": 3.33, "r²SCAN": 2.68}, "+1/0, which are never the lowest together in HSE06": {"HSE06": 2.62, "HISS": 3.27, "TASK": 2.32, "r²SCAN": 1.92}}, "passivated": {"+5/+4": {"HSE06": 0.77, "HISS": 0.97, "TASK": 0.24, "r²SCAN": 0.2}, "+4/+3, which are never the lowest together in HSE06": {"HSE06": 1.55, "HISS": 1.88, "TASK": 1.55, "r²SCAN": 1.01}, "+4/+1": {"HSE06": 1.28, "HISS": 1.69, "TASK": 0.88, "r²SCAN": 0.51}, "+3/+2, which are never the lowest together in HSE06": {"HSE06": 1.14, "HISS": 1.5, "TASK": 0.54, "r²SCAN": 0.17}, "+2/+1, which are never the lowest together in HSE06": {"HSE06": 1.16, "HISS": 1.67, "TASK": 0.55, "r²SCAN": 0.35}, "+1/0": {"HSE06": 2.32, "HISS": 2.77, "TASK": 1.35, "r²SCAN": 1.34}, "0/−1": {"HSE06": 2.49, "HISS": 3.2, "TASK": 1.75, "r²SCAN": 1.77}}}, "agreement_of_the_functionals": {"spread_of_the_binding_energy_at_mid-gap": "1.43 eV, or 33% of HSE06's binding energy", "all_give_the_reaction_with_the_elements_one_sign": false}, "bare_at_mid-gap_in_HSE06": [{"charge": "+2", "net_spin_moment_mu_B": 0, "atoms": [{"atom": "Si146", "bonds_angstrom": {"O212": 1.577, "O91": 1.594, "O71": 1.621, "O78": 1.692}, "bond_angles_degrees": [96.3, 103.4, 106.4, 110.0, 114.8, 122.2], "iao_charge": 1.82, "iao_charge_in_the_clean_stack": 1.77}, {"atom": "Hf7", "bonds_angstrom": {"O168": 2.009, "O104": 2.025, "O200": 2.083, "O164": 2.106, "O107": 2.183, "O52": 2.52}, "iao_charge": 1.67, "iao_charge_in_the_clean_stack": 1.67}, {"atom": "Hf30", "bonds_angstrom": {"O215": 1.973, "O118": 2.014, "O82": 2.085, "O169": 2.086, "O161": 2.232, "O78": 2.326}, "iao_charge": 1.61, "iao_charge_in_the_clean_stack": 1.63}, {"atom": "Hf5", "bonds_angstrom": {"O221": 1.987, "O188": 2.054, "O104": 2.062, "O117": 2.078, "O215": 2.086, "O86": 2.475}, "iao_charge": 1.54, "iao_charge_in_the_clean_stack": 1.54}, {"atom": "O156", "bonds_angstrom": {"Hf18": 2.011, "Hf20": 2.096, "Hf31": 2.26}, "bond_angles_degrees": [92.1, 106.4, 153.3], "iao_charge": -0.78, "iao_charge_in_the_clean_stack": -0.79}, {"atom": "O71", "bonds_angstrom": {"Si146": 1.621, "Si148": 1.638}, "bond_angles_degrees": [154.0], "iao_charge": -0.9, "iao_charge_in_the_clean_stack": -0.91}, {"atom": "Si155", "bonds_angstrom": {"O199": 1.563, "O79": 1.646, "O161": 1.657, "O78": 1.664}, "bond_angles_degrees": [95.1, 96.9, 110.5, 113.3, 115.6, 121.4], "iao_charge": 1.72, "iao_charge_in_the_clean_stack": 1.79}], "distances_across_the_defect_angstrom": {"Si146–Hf30": 3.93, "Hf7–Hf30": 4.81, "Si146–Hf7": 4.92}, "new_bonds_angstrom": {"O71–Si146": 1.62, "Si155–O161": 1.66}, "broken_bonds_angstrom": {"Hf5–O156": 2.9, "O71–Si155": 2.55}, "largest_move_of_a_host_atom_angstrom": {"within 5 Å": 1.35, "beyond": 0.38}, "localised_orbitals": [{"eV": 5.11, "spin": "both", "filling": 0.0, "share_on_the_near_atoms": 0.56, "largest_shares": {"Hf30": 0.27, "Hf2": 0.06, "O215": 0.05, "Hf1": 0.04}}], "included_correction_for_periodic_images_eV": 0.18}], "passivated_in_HSE06": [{"charge": "+5", "net_spin_moment_mu_B": 0, "atoms": [{"atom": "N226", "bonds_angstrom": {"O169": 1.091, "Hf31": 2.477}, "bond_angles_degrees": [139.7], "iao_charge": 0.35}, {"atom": "Hf1", "bonds_angstrom": {"O173": 1.999, "O185": 2.013, "O64": 2.106, "O162": 2.106, "O161": 2.142, "O158": 2.169}, "iao_charge": 1.51, "iao_charge_in_the_clean_stack": 1.54}, {"atom": "O169", "bonds_angstrom": {"N226": 1.091}, "iao_charge": 0.13, "iao_charge_in_the_clean_stack": -0.74}, {"atom": "Hf5", "bonds_angstrom": {"O221": 2.034, "O188": 2.051, "O117": 2.076, "O104": 2.11, "O215": 2.118, "O86": 2.45}, "iao_charge": 1.59, "iao_charge_in_the_clean_stack": 1.54}, {"atom": "O156", "bonds_angstrom": {"Hf31": 2.075, "Hf18": 2.109, "Hf20": 2.214}, "bond_angles_degrees": [93.3, 106.4, 154.8], "iao_charge": -0.78, "iao_charge_in_the_clean_stack": -0.79}, {"atom": "Hf9", "bonds_angstrom": {"O99": 1.953, "O219": 1.967, "O56": 2.04, "O74": 2.059, "O220": 2.302}, "iao_charge": 1.67, "iao_charge_in_the_clean_stack": 1.62}, {"atom": "O103", "bonds_angstrom": {"Hf16": 2.04, "Hf37": 2.095, "Hf6": 2.106}, "bond_angles_degrees": [101.6, 113.3, 142.7], "iao_charge": -0.76, "iao_charge_in_the_clean_stack": -0.84}, {"atom": "Hf10", "bonds_angstrom": {"O213": 1.948, "O42": 1.979, "O207": 2.01, "O120": 2.146, "O195": 2.156, "O218": 2.247}, "iao_charge": 1.54, "iao_charge_in_the_clean_stack": 1.56}], "new_bonds_angstrom": {"Hf9–O220": 2.3, "Hf18–O177": 2.28, "Hf22–O201": 2.23, "Hf30–O185": 2.41, "Hf31–O161": 2.2, "Hf31–N226": 2.48, "Si146–O168": 1.63, "O169–N226": 1.09}, "broken_bonds_angstrom": {"Hf1–O169": 3.45, "Hf5–O156": 2.85, "Hf9–O103": 3.43, "Hf10–O168": 3.99, "Hf18–O200": 2.91, "Hf22–O117": 3.19, "Hf23–O177": 3.14, "Hf25–O161": 4.58, "Hf30–O169": 3.85, "Hf31–O168": 3.74, "Hf31–O169": 3.38, "Hf35–O185": 4.15}, "largest_move_of_a_host_atom_angstrom": {"within 5 Å": 2.63, "beyond": 0.8}, "localised_orbitals": [{"eV": 2.24, "spin": "both", "filling": 0.0, "share_on_the_near_atoms": 0.95, "largest_shares": {"N226": 0.46, "O169": 0.29, "O168": 0.08}}, {"eV": 2.59, "spin": "both", "filling": 0.0, "share_on_the_near_atoms": 0.94, "largest_shares": {"N226": 0.45, "O169": 0.26, "O161": 0.12}}], "included_correction_for_periodic_images_eV": 0.61}, {"charge": "+4", "net_spin_moment_mu_B": 1, "atoms": [{"atom": "N226", "bonds_angstrom": {"O169": 1.144, "Hf31": 2.415, "Hf10": 2.494}, "bond_angles_degrees": [103.4, 111.4, 114.2], "iao_charge": 0.07}, {"atom": "O169", "bonds_angstrom": {"N226": 1.144}, "iao_charge": -0.01, "iao_charge_in_the_clean_stack": -0.74}, {"atom": "Hf1", "bonds_angstrom": {"O185": 2.012, "O173": 2.029, "O161": 2.085, "O162": 2.093, "O64": 2.127, "O158": 2.159}, "iao_charge": 1.51, "iao_charge_in_the_clean_stack": 1.54}, {"atom": "Hf9", "bonds_angstrom": {"O99": 1.952, "O219": 1.967, "O56": 2.034, "O74": 2.062, "O220": 2.313}, "iao_charge": 1.66, "iao_charge_in_the_clean_stack": 1.62}, {"atom": "O103", "bonds_angstrom": {"Hf16": 2.039, "Hf6": 2.101, "Hf37": 2.106}, "bond_angles_degrees": [100.6, 112.4, 144.1], "iao_charge": -0.77, "iao_charge_in_the_clean_stack": -0.84}, {"atom": "Hf10", "bonds_angstrom": {"O213": 1.95, "O42": 1.991, "O207": 2.009, "O120": 2.16, "O195": 2.162, "O218": 2.381, "N226": 2.494}, "iao_charge": 1.53, "iao_charge_in_the_clean_stack": 1.56}, {"atom": "O168", "bonds_angstrom": {"Si146": 1.623, "Hf7": 2.036}, "bond_angles_degrees": [154.7], "iao_charge": -0.82, "iao_charge_in_the_clean_stack": -0.79}, {"atom": "Hf18", "bonds_angstrom": {"O101": 1.926, "O92": 2.079, "O63": 2.091, "O156": 2.102, "O188": 2.179, "O177": 2.311}, "iao_charge": 1.53, "iao_charge_in_the_clean_stack": 1.5}], "new_bonds_angstrom": {"Hf9–O220": 2.31, "Hf10–N226": 2.49, "Hf18–O177": 2.31, "Hf22–O201": 2.25, "Hf30–O185": 2.39, "Hf31–O161": 2.11, "Hf31–N226": 2.42, "Si146–O168": 1.62, "O169–N226": 1.14}, "broken_bonds_angstrom": {"Hf1–O169": 3.49, "Hf9–O103": 3.4, "Hf10–O168": 3.92, "Hf18–O200": 2.84, "Hf22–O117": 3.15, "Hf23–O177": 3.16, "Hf25–O161": 4.59, "Hf30–O169": 3.9, "Hf31–O168": 3.65, "Hf31–O169": 3.07, "Hf35–O185": 4.15, "Hf39–O208": 2.84}, "largest_move_of_a_host_atom_angstrom": {"within 5 Å": 2.59, "beyond": 0.77}, "hirshfeld_spins": {"N226": 0.42, "O169": 0.42}, "hyperfine_couplings_MHz": [{"atom": "O169", "isotope": "O-17", "isotropic": -34.6, "principal_values": [-197.3, 43.5, 49.9]}, {"atom": "N226", "isotope": "N-14", "isotropic": 5.4, "principal_values": [-22.5, -21.8, 60.5]}, {"atom": "Hf31", "isotope": "Hf-177", "isotropic": 31.7, "principal_values": [26.3, 27.1, 41.6]}, {"atom": "Hf10", "isotope": "Hf-177", "isotropic": 29.9, "principal_values": [24.2, 24.7, 40.9]}], "localised_orbitals": [{"eV": -0.41, "spin": "up", "filling": 1.0, "share_on_the_near_atoms": 0.85, "largest_shares": {"N226": 0.37, "O169": 0.28}}, {"eV": 3.02, "spin": "down", "filling": 0.0, "share_on_the_near_atoms": 0.95, "largest_shares": {"N226": 0.4, "O169": 0.36, "Hf31": 0.07}}, {"eV": 3.25, "spin": "up", "filling": 0.0, "share_on_the_near_atoms": 0.96, "largest_shares": {"N226": 0.49, "O169": 0.27, "O168": 0.08}}, {"eV": 3.62, "spin": "down", "filling": 0.0, "share_on_the_near_atoms": 0.96, "largest_shares": {"N226": 0.49, "O169": 0.28}}], "included_correction_for_periodic_images_eV": 0.34}, {"charge": "+3", "net_spin_moment_mu_B": 0, "atoms": [{"atom": "N226", "bonds_angstrom": {"O169": 1.416, "O168": 1.422, "Si146": 1.819}, "bond_angles_degrees": [108.5, 108.6, 112.7], "iao_charge": -0.17}, {"atom": "Hf1", "bonds_angstrom": {"O173": 2.02, "O185": 2.04, "O161": 2.049, "O162": 2.073, "O64": 2.167, "O158": 2.188}, "iao_charge": 1.52, "iao_charge_in_the_clean_stack": 1.54}, {"atom": "O169", "bonds_angstrom": {"N226": 1.416, "Hf31": 2.205, "Hf30": 2.439}, "bond_angles_degrees": [107.5, 108.1, 134.8], "iao_charge": -0.55, "iao_charge_in_the_clean_stack": -0.74}, {"atom": "Hf5", "bonds_angstrom": {"O221": 2.02, "O188": 2.055, "O117": 2.058, "O104": 2.058, "O215": 2.087, "O86": 2.559}, "iao_charge": 1.57, "iao_charge_in_the_clean_stack": 1.54}, {"atom": "O156", "bonds_angstrom": {"Hf31": 2.058, "Hf20": 2.157, "Hf18": 2.171}, "bond_angles_degrees": [92.0, 106.5, 156.2], "iao_charge": -0.78, "iao_charge_in_the_clean_stack": -0.79}, {"atom": "Hf9", "bonds_angstrom": {"O99": 1.95, "O219": 1.957, "O56": 2.03, "O74": 2.063, "O220": 2.357}, "iao_charge": 1.66, "iao_charge_in_the_clean_stack": 1.62}, {"atom": "O103", "bonds_angstrom": {"Hf16": 2.03, "Hf6": 2.096, "Hf37": 2.117}, "bond_angles_degrees": [98.9, 111.5, 144.4], "iao_charge": -0.77, "iao_charge_in_the_clean_stack": -0.84}, {"atom": "Hf22", "bonds_angstrom": {"O66": 1.965, "O83": 2.026, "O95": 2.03, "O59": 2.128, "O201": 2.338, "O188": 2.72}, "iao_charge": 1.63, "iao_charge_in_the_clean_stack": 1.59}], "new_bonds_angstrom": {"Hf9–O220": 2.36, "Hf18–O177": 2.28, "Hf22–O201": 2.34, "Si146–N226": 1.82, "O168–N226": 1.42, "O169–N226": 1.42}, "broken_bonds_angstrom": {"Hf1–O169": 3.23, "Hf5–O156": 2.84, "Hf9–O103": 3.27, "Hf22–O117": 2.94, "Hf23–O177": 3.23}, "largest_move_of_a_host_atom_angstrom": {"within 5 Å": 1.01, "beyond": 0.78}, "localised_orbitals": [{"eV": -0.37, "spin": "both", "filling": 1.0, "share_on_the_near_atoms": 0.82, "largest_shares": {"N226": 0.28, "O169": 0.25, "O168": 0.13, "O213": 0.05}}], "included_correction_for_periodic_images_eV": 0.26}, {"charge": "+2", "net_spin_moment_mu_B": 1, "atoms": [{"atom": "N226", "bonds_angstrom": {"O168": 1.322, "Si146": 1.786, "Hf7": 2.146}, "bond_angles_degrees": [81.1, 126.4, 150.9], "iao_charge": -0.34}, {"atom": "O168", "bonds_angstrom": {"N226": 1.322, "Hf10": 2.446, "Hf31": 2.61}, "bond_angles_degrees": [100.3, 112.8, 142.6], "iao_charge": -0.4, "iao_charge_in_the_clean_stack": -0.79}, {"atom": "Hf23", "bonds_angstrom": {"O75": 2.023, "O114": 2.054, "O95": 2.058, "O184": 2.075, "O190": 2.229, "O53": 2.25}, "iao_charge": 1.57, "iao_charge_in_the_clean_stack": 1.57}, {"atom": "O177", "bonds_angstrom": {"Hf19": 1.974, "Hf3": 2.077, "Hf18": 2.334}, "bond_angles_degrees": [98.5, 127.0, 129.1], "iao_charge": -0.77, "iao_charge_in_the_clean_stack": -0.77}], "new_bonds_angstrom": {"Hf7–N226": 2.15, "Hf18–O177": 2.33, "Si146–N226": 1.79, "O168–N226": 1.32}, "broken_bonds_angstrom": {"Hf23–O177": 3.13}, "largest_move_of_a_host_atom_angstrom": {"within 5 Å": 0.54, "beyond": 0.66}, "hirshfeld_spins": {"N226": 0.55, "O168": 0.29}, "hyperfine_couplings_MHz": [{"atom": "O168", "isotope": "O-17", "isotropic": -30.1, "principal_values": [-136.3, 20.8, 25.1]}, {"atom": "N226", "isotope": "N-14", "isotropic": 26.6, "principal_values": [-7.3, -6.0, 93.1]}, {"atom": "Si146", "isotope": "Si-29", "isotropic": 23.5, "principal_values": [21.7, 24.3, 24.7]}, {"atom": "Hf7", "isotope": "Hf-177", "isotropic": -16.6, "principal_values": [-18.0, -17.0, -14.8]}], "localised_orbitals": [{"eV": 2.28, "spin": "down", "filling": 0.0, "share_on_the_near_atoms": 0.96, "largest_shares": {"N226": 0.52, "O168": 0.26}}], "included_correction_for_periodic_images_eV": 0.19}, {"charge": "+1", "net_spin_moment_mu_B": 0, "atoms": [{"atom": "N226", "bonds_angstrom": {"O168": 1.445, "Si146": 1.704, "Hf7": 2.047}, "bond_angles_degrees": [89.5, 122.5, 148.0], "iao_charge": -0.62}], "new_bonds_angstrom": {"Hf7–N226": 2.05, "Si146–N226": 1.7, "O168–N226": 1.44}, "largest_move_of_a_host_atom_angstrom": {"within 5 Å": 0.47, "beyond": 0.16}, "localised_orbitals": [{"eV": 0.27, "spin": "both", "filling": 1.0, "share_on_the_near_atoms": 0.94, "largest_shares": {"N226": 0.55, "O168": 0.2}}], "included_correction_for_periodic_images_eV": 0.05}, {"charge": "0", "net_spin_moment_mu_B": 1, "atoms": [{"atom": "N226", "bonds_angstrom": {"Si146": 1.719, "Hf7": 2.292, "Hf30": 2.473}, "bond_angles_degrees": [92.9, 123.2, 141.5], "iao_charge": -0.78}], "new_bonds_angstrom": {"Hf7–N226": 2.29, "Hf30–N226": 2.47, "Si146–N226": 1.72}, "largest_move_of_a_host_atom_angstrom": {"within 5 Å": 0.17, "beyond": 0.14}, "hirshfeld_spins": {"N226": 0.75}, "hyperfine_couplings_MHz": [{"atom": "N226", "isotope": "N-14", "isotropic": 27.2, "principal_values": [-13.3, -11.8, 106.8]}, {"atom": "Si146", "isotope": "Si-29", "isotropic": 38.5, "principal_values": [36.5, 38.3, 40.7]}, {"atom": "O169", "isotope": "O-17", "isotropic": -17.5, "principal_values": [-30.4, -11.2, -10.9]}, {"atom": "O168", "isotope": "O-17", "isotropic": -11.2, "principal_values": [-21.9, -5.9, -5.9]}], "localised_orbitals": [{"eV": -0.08, "spin": "down", "filling": 1.0, "share_on_the_near_atoms": 0.49, "largest_shares": {"N226": 0.24, "O168": 0.1, "O213": 0.09, "O169": 0.04}}, {"eV": 3.57, "spin": "down", "filling": 0.0, "share_on_the_near_atoms": 0.96, "largest_shares": {"N226": 0.69}}], "included_correction_for_periodic_images_eV": 0.0}, {"charge": "−1", "net_spin_moment_mu_B": 0, "atoms": [{"atom": "N226", "bonds_angstrom": {"Si146": 1.657, "Hf7": 2.088, "Hf30": 2.269}, "bond_angles_degrees": [95.8, 120.5, 140.7], "iao_charge": -1.08}, {"atom": "Hf5", "bonds_angstrom": {"O104": 1.966, "O215": 2.005, "O221": 2.047, "O188": 2.132, "O117": 2.2, "O86": 2.403}, "iao_charge": 1.5, "iao_charge_in_the_clean_stack": 1.54}, {"atom": "O156", "bonds_angstrom": {"Hf18": 2.0, "Hf20": 2.093, "Hf31": 2.223}, "bond_angles_degrees": [92.9, 105.5, 157.8], "iao_charge": -0.77, "iao_charge_in_the_clean_stack": -0.79}], "new_bonds_angstrom": {"Hf7–N226": 2.09, "Hf30–N226": 2.27, "Si146–N226": 1.66}, "broken_bonds_angstrom": {"Hf5–O156": 2.99}, "largest_move_of_a_host_atom_angstrom": {"within 5 Å": 0.24, "beyond": 0.26}, "localised_orbitals": [{"eV": 0.16, "spin": "both", "filling": 1.0, "share_on_the_near_atoms": 0.56, "largest_shares": {"N226": 0.3, "O168": 0.06, "O42": 0.05}}, {"eV": 1.47, "spin": "both", "filling": 1.0, "share_on_the_near_atoms": 0.96, "largest_shares": {"N226": 0.65}}], "included_correction_for_periodic_images_eV": 0.05, "near_atoms_angstrom": {"N226": [0.02, -0.08, 0.04], "Si146": [-1.05, -0.41, 1.26], "Hf7": [0.57, 1.88, -0.4], "Hf30": [-0.14, -2.12, -0.95], "O78": [-1.38, -2.03, 0.97], "O168": [-1.37, 2.06, -1.13], "O169": [-1.11, -0.88, -2.34], "O91": [-0.33, -0.26, 2.72], "O52": [1.37, 1.54, 1.88], "O200": [0.72, 1.3, -2.39], "O164": [2.52, 1.19, -0.63], "O212": [-2.55, 0.18, 1.29], "Si144": [1.24, 0.15, 2.72], "O118": [1.61, -1.75, -2.08], "O87": [2.19, -0.96, 2.07], "O82": [1.41, -2.95, 0.4], "Hf31": [-1.29, 1.04, -2.98], "O215": [0.25, -4.19, -1.61], "O104": [0.72, 4.23, -1.47], "O156": [-0.71, 2.95, -3.95], "Hf18": [1.08, 2.25, -4.49], "O86": [2.67, -4.76, -1.98], "O117": [1.41, -4.09, -4.47], "Hf5": [0.65, 5.44, -3.02], "Hf20": [-2.48, 4.06, -4.09], "O188": [2.01, 4.25, -4.16], "O221": [-0.94, -5.42, -4.29]}}], "higher_forms_with_the_passivant": {"charge +5": {"r²SCAN": [{"eV_higher": 0.29, "net_spin_moment_mu_B": 0, "new_bonds_angstrom": {"Hf9–O220": 2.33, "Hf10–N226": 2.59, "Hf18–O177": 2.21, "Hf22–O201": 2.29, "Hf25–O199": 2.27, "Hf31–O208": 2.3, "Si146–O168": 1.66, "O169–N226": 1.11}, "broken_bonds_angstrom": {"Hf1–O169": 3.23, "Hf5–O156": 2.86, "Hf9–O103": 3.35, "Hf10–O168": 3.95, "Hf18–O200": 3.16, "Hf22–O117": 3.13, "Hf23–O177": 3.17, "Hf25–O161": 4.01, "Hf25–O195": 3.28, "Hf30–O169": 3.72, "Hf31–O168": 4.17, "Hf31–O169": 3.37, "Hf39–O208": 2.9}}, {"eV_higher": 1.44, "net_spin_moment_mu_B": 0, "new_bonds_angstrom": {"Hf9–O220": 2.34, "Hf15–O216": 2.77, "Hf18–O177": 2.24, "Hf22–O201": 2.16, "Hf30–O65": 2.76, "Si146–N226": 1.92, "O168–N226": 1.27, "O169–N226": 1.23}, "broken_bonds_angstrom": {"Hf1–O169": 3.36, "Hf5–O156": 2.93, "Hf9–O103": 3.27, "Hf10–O168": 2.86, "Hf18–O200": 2.86, "Hf22–O117": 3.14, "Hf23–O177": 3.18, "Hf26–O118": 3.33, "Hf30–O169": 3.06, "Hf31–O168": 3.4}}]}, "charge +4": {"r²SCAN": [{"eV_higher": 0.46, "net_spin_moment_mu_B": 1, "new_bonds_angstrom": {"Hf9–O220": 2.32, "Hf18–O177": 2.3, "Hf22–O201": 2.26, "Hf30–O185": 2.43, "Hf31–O161": 2.18, "Hf31–N226": 2.19, "Si146–O168": 1.61, "O169–N226": 1.14}, "broken_bonds_angstrom": {"Hf1–O169": 3.58, "Hf9–O103": 3.37, "Hf10–O168": 3.88, "Hf18–O200": 2.86, "Hf22–O117": 3.14, "Hf23–O177": 3.18, "Hf25–O161": 4.57, "Hf30–O169": 3.99, "Hf31–O168": 3.66, "Hf31–O169": 3.32, "Hf35–O185": 4.13, "Hf39–O208": 2.94}}, {"eV_higher": 0.9, "net_spin_moment_mu_B": 1, "new_bonds_angstrom": {"Hf9–O220": 2.36, "Hf18–O177": 2.26, "Hf22–O201": 2.29, "Si146–N226": 1.85, "O168–N226": 1.35, "O169–N226": 1.32}, "broken_bonds_angstrom": {"Hf1–O169": 3.2, "Hf5–O156": 2.92, "Hf9–O103": 3.27, "Hf22–O117": 3.03, "Hf23–O177": 3.19, "Hf31–O168": 3.09}}]}, "charge +3": {"HSE06": [{"eV_higher": 0.27, "net_spin_moment_mu_B": 0, "new_bonds_angstrom": {"Hf9–O220": 2.33, "Hf10–O169": 2.19, "Hf10–N226": 2.22, "Hf18–O177": 2.34, "Hf22–O201": 2.29, "Hf30–O185": 2.32, "Hf31–O161": 2.07, "Hf31–N226": 2.23, "Si146–O168": 1.6, "O169–N226": 1.23}, "broken_bonds_angstrom": {"Hf1–O169": 4.01, "Hf9–O103": 3.36, "Hf10–O168": 3.94, "Hf10–O218": 2.94, "Hf22–O117": 3.05, "Hf23–O177": 3.16, "Hf25–O161": 4.63, "Hf30–O169": 4.48, "Hf31–O168": 3.55, "Hf31–O169": 2.89, "Hf35–O185": 4.19, "Hf39–O208": 2.99}}], "r²SCAN": [{"eV_higher": 0.09, "net_spin_moment_mu_B": 0, "new_bonds_angstrom": {"Hf18–O177": 2.27, "Hf22–O201": 2.65, "Si146–N226": 1.82, "O168–N226": 1.45, "O169–N226": 1.44}, "broken_bonds_angstrom": {"Hf1–O169": 3.19, "Hf5–O156": 2.88, "Hf23–O177": 3.19}}, {"eV_higher": 0.32, "net_spin_moment_mu_B": 0, "new_bonds_angstrom": {"Hf18–O177": 2.27, "Hf22–O201": 2.67, "Hf31–N226": 2.26, "Si146–O168": 1.64, "O169–N226": 1.3}, "broken_bonds_angstrom": {"Hf10–O168": 3.91, "Hf23–O177": 3.14, "Hf31–O168": 3.48}}, {"eV_higher": 0.65, "net_spin_moment_mu_B": 0, "new_bonds_angstrom": {"Hf7–O224": 2.3, "Hf7–N226": 2.26, "Hf8–O213": 2.56, "Hf18–O177": 2.34, "O71–Si146": 1.62, "Si155–O161": 1.65, "O168–N226": 1.24}, "broken_bonds_angstrom": {"Hf5–O156": 3.03, "Hf7–O168": 3.05, "Hf23–O177": 3.11, "O71–Si155": 2.58}}]}, "charge +2": {"r²SCAN": [{"eV_higher": 0.03, "net_spin_moment_mu_B": 1, "new_bonds_angstrom": {"Hf7–N226": 2.16, "Si146–N226": 1.8, "O168–N226": 1.34}}, {"eV_higher": 0.36, "net_spin_moment_mu_B": 1, "new_bonds_angstrom": {"Hf7–N226": 2.35, "Hf18–O177": 2.26, "Si146–N226": 1.79, "O169–N226": 1.37}, "broken_bonds_angstrom": {"Hf1–O169": 3.21, "Hf23–O177": 3.16}}, {"eV_higher": 0.74, "net_spin_moment_mu_B": 1, "new_bonds_angstrom": {"Hf18–O177": 2.38, "Hf31–N226": 2.52, "Si146–N226": 1.81, "O168–N226": 1.38}, "broken_bonds_angstrom": {"Hf23–O177": 3.05, "Hf31–O168": 3.13}}]}, "charge +1": {"r²SCAN": [{"eV_higher": 0.46, "net_spin_moment_mu_B": 0, "new_bonds_angstrom": {"Hf7–N226": 2.44, "Hf18–O177": 2.31, "Hf30–N226": 2.38, "Si146–N226": 1.75, "O169–N226": 1.52}, "broken_bonds_angstrom": {"Hf1–O169": 2.96, "Hf23–O177": 3.13}}, {"eV_higher": 0.5, "net_spin_moment_mu_B": 0, "new_bonds_angstrom": {"Hf7–N226": 2.43, "Hf30–N226": 2.38, "Si146–N226": 1.75, "O169–N226": 1.52}, "broken_bonds_angstrom": {"Hf1–O169": 2.98}}, {"eV_higher": 0.56, "net_spin_moment_mu_B": 0, "new_bonds_angstrom": {"Hf7–N226": 2.22, "Hf10–N226": 2.31, "Hf31–N226": 2.24, "Si146–O168": 1.66, "O168–N226": 1.54}, "broken_bonds_angstrom": {"Hf10–O168": 3.56, "Hf31–O168": 3.14}}, {"eV_higher": 0.64, "net_spin_moment_mu_B": 0, "new_bonds_angstrom": {"Hf7–N226": 2.27, "Hf31–N226": 2.43, "Si146–N226": 1.76, "O168–N226": 1.52}, "broken_bonds_angstrom": {"Hf31–O168": 3.11}}, {"eV_higher": 1.26, "net_spin_moment_mu_B": 2, "new_bonds_angstrom": {"Hf7–N226": 2.25, "Si146–N226": 1.75}}]}}, "charges_tried_and_not_held_with_the_passivant": {"r²SCAN": {"−2": "an electron lay in the stack's own empty states, wholly or in part", "−3": "an electron lay in the stack's own empty states, wholly or in part"}}, "run_times": ["r²SCAN relaxation in our DFT code (225 atoms): 92 s on 16 vCPUs (AMD EPYC).", "search of the defect's forms with the learned potential PET-MAD, 5 runs (224 to 225 atoms): 196 to 366 s each on 16 vCPUs (AMD EPYC).", "r²SCAN single point with a search for lower states in our DFT code (225 atoms): 206 s on 16 vCPUs (AMD EPYC).", "r²SCAN rough single points on the proposed forms in our DFT code, 6 runs (224 to 225 atoms): 204 to 341 s each on 16 vCPUs (AMD EPYC 9755).", "r²SCAN relaxation in our DFT code, 73 runs (224 to 225 atoms): 13 to 39 s each on one H100.", "relaxations with a learned potential, and not DFT, 22 runs (224 to 225 atoms): 7 to 28 s each on one shared H100.", "r²SCAN single point with a search for lower states in our DFT code, 14 runs (224 to 225 atoms): 15 to 23 s each on one H100.", "HSE06 relaxation in our DFT code (225 atoms): 489 s on 16 vCPUs (AMD EPYC).", "HSE06 single point with a search for lower states in our DFT code (225 atoms): 54 s on one H200.", "HSE06 relaxation in our DFT code, 12 runs (224 to 225 atoms): 18 to 76 s each on one H100.", "HSE06 single point with a search for lower states in our DFT code, 10 runs (224 to 225 atoms): 47 to 57 s each on one H100.", "HISS single point with a search for lower states in our DFT code, 10 runs (224 to 225 atoms): 60 to 72 s each on one H100.", "HISS single point with a search for lower states in our DFT code (225 atoms): 68 s on one H200.", "TASK single point with a search for lower states in our DFT code, 10 runs (224 to 225 atoms): 15 to 24 s each on one H100.", "TASK single point with a search for lower states in our DFT code (225 atoms): 221 s on 16 vCPUs (AMD EPYC)."]}